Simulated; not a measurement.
{"formula": "LiLaCd2O4", "space_group": "Cmcm", "property": "relaxed structure and formation energy", "method": {"name": "r²SCAN", "program": "dft", "known_error": "On oxides and halides in our tests, it missed measured formation enthalpies by 0.07 eV per atom and volumes by 1% on average. Its competing phases and elements may have used any of our builds. Put on one zero, their energies agreed within 0.13 meV per atom in nine of ten, but about one magnetic run in fifty ended in another state."}, "notes": ["A learned potential took the relaxation's first steps, and DFT finished it. No distortion of lower symmetry was looked for, except any that an order of spins or orbitals brings, so the crystal may be unstable against one.", "The hull is built from a list of measured and predicted phases of these elements, in the same method. Most of those were relaxed by a learned potential and then loosely by DFT, which in a few left the potential's cell as it was.", "A label such as O1 counts that element's sites, in the structure's order.", "The formation energy is relative to bcc Li, double hcp La, hcp Cd and O₂ molecules.", "Our list of phases has no other structure of this formula, so none was compared.", "The gap of an oxide of Zn, Cd, In or tetravalent Sn in r²SCAN is often half the real one."], "structure": {"cell": {"a": 3.394, "b": 10.981, "c": 11.115}, "sites": [["Li", "4c", 0, 0.1551, 0.25], ["La", "4c", 0, 0.888, 0.25], ["Cd", "8f", 0, 0.3693, 0.5511], ["O", "4a", 0, 0, 0], ["O", "4c", 0, 0.5542, 0.25], ["O", "8f", 0, 0.2748, 0.1277]], "relaxed_in": "r²SCAN", "before_relaxation": {"source": "a calculated one from the Alexandria database", "space_group": "Cmcm", "cell": {"a": 3.423, "b": 11.131, "c": 11.272}, "sites": [["Li", "4c", 0, 0.1533, 0.25], ["La", "4c", 0, 0.8873, 0.25], ["Cd", "8f", 0, 0.3693, 0.5508], ["O", "4a", 0, 0, 0], ["O", "4c", 0, 0.5505, 0.25], ["O", "8f", 0, 0.2764, 0.1291]]}}, "values": {"formation_energy_eV_per_atom": -2.111, "energy_above_hull_meV_per_atom": 40, "cohesive_energy_eV_per_atom": 4.49, "band_gap_eV": 2.23, "gap_is_direct": true, "least_direct_gap_eV": 2.23, "density_g_per_cm3": 6.97, "volume_Å3_per_atom": 12.95, "magnetic_order": "none", "dimensions_of_bonding": 3, "is_polar": false, "nearest_neighbours_Å": {"Li–O": 1.89, "Cd–O": 2.24, "La–O": 2.49}, "neighbours": {"Li": "4 O (2 at 1.89 and 2 at 2.03 Å) [LiO₄ tetrahedron, angles 92 to 114°]", "La": "8 O (2 at 2.49, 4 at 2.50 and 2 at 3.04 Å) and 1 Li at 2.93 Å", "Cd": "6 O at 2.24 to 2.47 Å [CdO₆ octahedron, uneven bonds, angles 85 to 95°]", "O1": "4 Cd at 2.29 Å and 2 La at 3.04 Å", "O2": "2 Li at 2.03 Å (114° apart), 2 Cd at 2.36 Å and 2 La at 2.49 Å", "O3": "1 Li at 1.89 Å, 3 Cd (1 at 2.24 and 2 at 2.47 Å) and 2 La at 2.50 Å"}, "shortest_distances_of_other_pairs_Å": {"Li–Cd": 2.8, "Cd–Cd": 3.09, "Li–Li": 3.39, "La–La": 3.39, "La–Cd": 3.59}, "lowest_mixture_of_other_formulas": [{"formula": "CdO", "space_group": "Fm-3m", "share_of_atoms": 0.375, "formation_energy_eV_per_atom": -1.257, "structure_is_from": "the Materials Project"}, {"formula": "La2O3", "space_group": "P-3m1", "share_of_atoms": 0.312, "formation_energy_eV_per_atom": -3.683, "structure_is_from": "the Materials Project"}, {"formula": "Li2CdO2", "space_group": "P-3m1", "share_of_atoms": 0.312, "formation_energy_eV_per_atom": -1.693, "structure_is_from": "OQMD"}], "energy_above_that_mixture_meV_per_atom": 40}, "notes_on_the_results": {"notes": ["Through its 4 O, Li shares edges with 3 La and 4 Cd, and corners with 2 Li (Li–O–Li 114°), 2 La and 2 Cd. Through its 8 O, La shares faces with 2 La, edges with 3 Li and 10 Cd, and corners with 2 Li, 2 La and 4 Cd. Through its 6 O, Cd shares edges with 2 Li, 5 La and 5 Cd, and corners with 1 Li, 2 La and 3 Cd (Cd–O–Cd 138 to 180°).", "No moments survive from a start with parallel spins.", "The band gap is direct, at Γ. The valence bands are as high at the zone-boundary point k = (0, 1, 0), to within 0.01 eV. Here k is in the reciprocal axes of the conventional cell."]}, "run_times": {"relaxation_and_ground_state": ["The learned potential PET-MAD, first guess at the structure, which DFT may not use (16 atoms): 10 s on 4 vCPUs (Intel Xeon).", "r²SCAN single point, 2 runs (16 atoms): 35 s (192 k-points) and 40 s (48 k-points, spin-polarised) on 4 vCPUs (Intel Xeon).", "r²SCAN relaxation (16 atoms, 48 k-points, 5 steps): 21 s on 4 vCPUs (Intel Xeon).", "r²SCAN single point with band energies (16 atoms, 48 k-points, bands at 82 k-points): 11 s on 16 vCPUs (Intel Xeon).", "r²SCAN single point with band energies (16 atoms, 48 k-points, bands at 15 k-points): 19 s on 4 vCPUs (Intel Xeon).", "Together these used 11 vCPU-minutes."]}}